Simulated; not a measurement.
{"formula": "YTaSn", "space_group": "P4/nmm", "property": "plasma frequency and Fermi velocity", "method": {"name": "r²SCAN", "program": "The DFT code and BoltzTraP2 26.3.1", "known_error": "In our tests on 28 metals, its plasma frequencies missed the measured ones by 13% in the median and were mostly too high, most of all in the magnets Fe and FeSn, at 1.7 and 2.6 times the measured."}, "notes": ["BoltzTraP2 interpolated the bands from 147 irreducible k-points. The sums over the Fermi surface are at 300 K, without spin–orbit coupling. The plasma frequency is Drude's, unscreened. All electrons are taken to have one mean free path λ, which isn't calculated. Correlations that make electrons heavier are left out.", "These are the figures of the magnetic order that is given, and can change much with that order.", "The remaining notes are on the crystal's structure and ground state.", "r²SCAN can give a metal moments that are too large, or that the real one lacks, and can choose the wrong order."], "values": {"plasma_frequency_eV": 3.29, "rms_fermi_velocity_1e5_m_per_s": 5.05, "resistivity_times_mean_free_path_1e-16_ohm_m2": 24.7, "lowest_plasma_frequency_eV": 2.03, "highest_plasma_frequency_eV": 3.77, "resistivity_times_mean_free_path_along_best_axis_1e-16_ohm_m2": 19.8, "resistivity_times_mean_free_path_along_worst_axis_1e-16_ohm_m2": 49.1, "spin_polarisation_of_current_percent": 29}, "structure": {"origin_choice": 2, "cell": {"a": 4.179, "c": 8.169}, "sites": [["Y", "2c", 0.25, 0.25, 0.349], ["Ta", "2a", 0.75, 0.25, 0], ["Sn", "2c", 0.25, 0.25, 0.7505]], "relaxed_in": "r²SCAN", "starting_structure": "a calculated one from the Alexandria database"}, "ground_state": {"method": "r²SCAN", "program": "dft", "energy_above_hull_meV_per_atom": 107, "magnetic_order": "ferromagnetic"}, "notes_on_the_results": {"notes": ["The plasma frequency is 3.77 eV in the ab plane and 2.03 along c, with a root mean square of 3.29.", "The resistivity times λ is 19.8 × 10⁻¹⁶ Ω m² in the ab plane and 49.1 along c, with a harmonic mean of 24.7.", "The mean plasma frequency is 2.64 eV for the majority spin and 1.96 eV for the minority spin, which add in squares. In these sums the two spins have 0.26 and 0.13 states per eV and atom, with root-mean-square velocities of 4.98 and 5.17 × 10⁵ m/s. With one relaxation time, the current's spin polarisation is 29%, in favour of the majority spin."]}, "run_times": {"this_property": ["r²SCAN single point with band energies (6 atoms, 576 k-points, bands at 65 k-points, spin-polarised): 34 s on 4 vCPUs (Intel Xeon).", "r²SCAN single point with band energies, 2 runs (6 atoms, 576 k-points, spin-polarised): 10 s (bands at 147 k-points) and 21 s (bands at 320 k-points) on 16 vCPUs.", "BoltzTraP2, band interpolation and Boltzmann transport, 2 runs (6 atoms): 5 s (8 bands, 147 irreducible k-points) and 9 s (9 bands, 65 irreducible k-points) on 4 vCPUs (AMD EPYC).", "Together these used 11 vCPU-minutes."]}}